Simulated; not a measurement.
{"formula": "C10H8Ag3ClN2O4S2", "space_group": "C2/c", "property": "effective masses", "method": {"name": "r²SCAN+rVV10 without spin–orbit coupling or phonons, as the bare bands' conductivity masses, averaged over each edge's carriers at 300 K", "program": "The DFT code and BoltzTraP2 26.3.1"}, "notes": ["A carrier's mass is the harmonic mean over directions.", "The distance to the next band is the least at one k-point, among the states within 0.1 eV of the edge.", "Values are capped at 50 mₑ. A heavier mass is only rough, and the interpolation's noise can make it far too light.", "Coordinates of k are in the reciprocal axes of the conventional cell.", "The remaining notes are on the crystal's structure and ground state.", "r²SCAN+rVV10 puts Cu's and Ag's filled d levels too high, so such a compound's gap is typically 0.6 to 1.1 eV too narrow, and can close."], "caution": "Some of these results are doubtful; see the notes after them.", "values": {"electron_mass_mₑ": 3.7, "electron_masses_by_direction_mₑ": {"along b": 2.5, "at 8° from c": 3.0, "at 8° from the normal to the bc plane": 12}, "electron_mass_within_layers_mₑ": 4.9, "electron_density_of_states_mass_mₑ": 5.8, "effective_density_of_conduction_states_at_300_K_per_cm3": 3.5e+20, "conduction_bottom_at": "near k = (0.25, 0, 0.3)", "distance_to_the_next_conduction_band_eV": 0.0, "hole_mass_mₑ": 2.4, "hole_masses_by_direction_mₑ": {"at 10° from the normal to the ab plane": 1.2, "at 10° from a": 2.2, "along b": "over 50"}, "hole_mass_within_layers_mₑ": 1.6, "hole_density_of_states_mass_mₑ": 3.2, "effective_density_of_valence_states_at_300_K_per_cm3": 1.5e+20, "valence_top_at": "zone-boundary point k = (0.5, 0.5, 0)", "distance_to_the_next_valence_band_eV": 0.26}, "structure": {"cell": {"a": 9.81, "b": 23.28, "c": 6.771, "beta": 113.69}, "sites": [["Ag", "4e", 0, 0.0551, 0.25], ["Ag", "8f", 0.123, 0.4674, 0.1436], ["C", "8f", -0.0044, 0.2835, 0.5178], ["C", "8f", 0.0748, 0.3361, 0.0404], ["C", "8f", 0.1497, 0.3843, 0.5637], ["C", "8f", 0.1504, 0.2825, 0.6103], ["C", "8f", 0.2291, 0.3332, 0.6348], ["O", "8f", 0.0557, 0.1481, 0.6236], ["O", "8f", 0.1197, 0.0761, 0.8944], ["N", "8f", 0.0002, 0.3855, 0.4829], ["H", "8f", 0.0675, 0.2443, 1.0006], ["H", "8f", 0.1503, 0.166, 0.2958], ["H", "8f", 0.1951, 0.3401, 0.1078], ["H", "8f", 0.2082, 0.2421, 0.6621], ["S", "8f", 0.2383, 0.4493, 0.5556], ["Cl", "4e", 0, 0.8879, 0.25]], "relaxed_in": "r²SCAN+rVV10", "starting_structure": "a measured one from the Crystallography Open Database"}, "ground_state": {"method": "r²SCAN+rVV10", "program": "dft", "energy_above_hull_meV_per_atom": 508, "magnetic_order": "none"}, "notes_on_the_results": {"notes": ["Holes, whose edge lies at the zone-boundary point k = (0.5, 0.5, 0): 1.23 mₑ at 10° from the normal to the ab plane, 2.20 at 10° from a and 590 along b, with a harmonic mean of 2.36. Within the layers the mass runs from 1.23 mₑ at 10° from the normal to the ab plane to 2.20 at 10° from a, with a harmonic mean of 1.58. Their density-of-states mass, with all bands and valleys, is 3.24 mₑ. At the edge's own wavevector, the next band lies 0.45 eV lower. Among the states within 0.1 eV of the edge, that vertical distance falls to about 0.26 eV.", "The remaining notes are on the crystal's structure and ground state.", "Its volume ends 7% smaller and its cell's c ends 6% shorter than in the measured structure from which it began. The calculation leaves out thermal and zero-point expansion."], "on_the_method": {"known_error": "We have no test on bands as narrow as its electrons', whose masses depend strongly on the functional, and whose real carriers often hop as small polarons, while in our tests the holes' masses of nine semiconductors were 13% off HSE06's."}}, "run_times": {"this_property": ["r²SCAN+rVV10 single point with band energies, 7 runs (60 atoms, 15 k-points): from 13 s (bands at 5 k-points) to 2.5 min (bands at 320 k-points) on 16 vCPUs (AMD EPYC), summing to 7.3 min.", "BoltzTraP2, band interpolation and Boltzmann transport (60 atoms, 7 bands, 467 irreducible k-points): 10 s on 4 vCPUs (Intel Xeon).", "Together these used 2.0 vCPU-hours."]}}